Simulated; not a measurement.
{"formula": "SrPt", "space_group": "Cmcm", "property": "orbital make-up of the electronic states", "method": {"name": "r²SCAN, with Löwdin's projections of the states", "program": "our DFT code", "known_error": "In our tests on 61 crystals, our DFT code and VASP agreed within 0.05 eV on a centre and 1 point on a share nine times in ten, but another choice of orbitals often changes a share by 10 to 60% of itself, and typically moves a centre by 0.1 eV, or by 0.3 for an early metal's d and 0.7 for a metal's p."}, "notes": ["Our DFT code projects the states on free atoms' orbitals, made orthogonal by Löwdin's method, and our own script averages over energy, so counts and shares are approximate.", "A shell's centre is the mean energy of the middle 80% of its filled states, over all its element's atoms, and its marks are the means around their 10% and 90% points. Its count includes its share of the bonds, so a formally empty shell has one too.", "Energies are from the Fermi level, and states are counted down to −12 eV. A shell may have gaps between its marks, so its centre is a mean and needn't be a level. Weight in a distant band can pull a mark far out, and the centre too.", "Densities of states are of both spins, and are converged to about 5%, except beside narrow peaks and in dips. Those at the Fermi level are averaged over about 0.1 eV, so beside a steep edge they take in its tail.", "The rest of the states lies in shells that aren't named, such as most elements' outer s, or in no orbital, as between the atoms. Most metals' empty p shells aren't projected on, so their neighbours' counts and shares take in part of that weight.", "The empty d shell of Sr is projected on for the shares, and not for the counts.", "The d shell of Sr is wide enough to take in part of the neighbours' states, so its weight at the Fermi level can be too high.", "These states are calculated without spin–orbit coupling, which would split Pt 5d."], "caution": "The crystal's structure or ground state is in some doubt; see the notes after the results.", "values": {"filled_shells": {"Pt 5d": {"electrons_per_atom": 9.5, "centre_eV": -2.15, "lower_mark_eV": -3.3, "upper_mark_eV": -0.8}}, "states_at_the_fermi_level_per_eV_per_atom": 0.14, "mean_states_per_eV_per_atom_in_ranges_from_the_fermi_level": {"−1.5 to 0 eV": 1.22, "−0.3 to 0 eV": 0.37, "0 to 0.3 eV": 0.094, "0 to 1.5 eV": 0.29}, "shares_at_the_fermi_level_percent": {"Pt 5d": 39, "Sr 4d": 27, "the rest": 34}, "states_at_the_fermi_level_per_eV_per_atom_of_its_element": {"Sr 4d": 0.078, "Pt 5d": 0.11}}, "structure": {"cell": {"a": 4.241, "b": 11.098, "c": 4.492}, "sites": [["Sr", "4c", 0, 0.1411, 0.25], ["Pt", "4c", 0, 0.429, 0.25]], "relaxed_in": "r²SCAN", "starting_structure": "a calculated one from the Alexandria database"}, "ground_state": {"method": "r²SCAN", "program": "our DFT code", "energy_above_hull_meV_per_atom": 34, "magnetic_order": "none"}, "notes_on_the_results": {"notes": ["Within 1.5 eV of the Fermi level the density of states, per eV and atom and averaged over about 0.1 eV, is highest (2.12) at −1.45 eV. Within 1.5 eV of the Fermi level it is lowest (0.077) at +0.10 eV.", "The remaining notes are on the crystal's structure and ground state.", "The crystal lies 34 meV per atom above another structure of this formula, one built by analogy with a form of BaPt, in space group P6_3/mmc."]}, "run_times": {"this_property": ["Our DFT code, r²SCAN single point with density of states, 2 runs (4 atoms, 648 k-points, 4,335-point k-mesh for the density of states): 12 s each on 16 vCPUs (AMD EPYC).", "Of these, the runs added for the analysis of the shells (methods run: r²SCAN) used 3.2 vCPU-minutes.", "Of these, the runs added for the analysis of the Fermi level (methods run: r²SCAN) used 3.2 vCPU-minutes.", "A calculation may also rest on runs that weren't added for it."]}}